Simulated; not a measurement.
{"formula": "Al2SiTe", "space_group": "I-42d", "property": "surface energy and band edges", "of": {"face": "(1 0 1)", "terminations": ["Te, with Al at 0.66 Å beneath it as cut", "Al, with Si at 0.42 Å beneath it as cut"]}, "method": {"name": "r²SCAN+rVV10 on a slab", "program": "dft"}, "notes": ["The cut breaks 7.6 Al–Te (2.74 Å) and 2.5 Al–Si (2.43 Å) bonds per nm², for the two new faces together.", "The slab's two sides differ, so its energy and stress are their means, and any pair of numbers is in the order of the terminations.", "The slab is bare and stoichiometric. A learned potential (PET-OMat) chose its cut.", "The values leave out spin–orbit coupling.", "The remaining notes are on the crystal's structure and ground state.", "The gap in r²SCAN+rVV10 is typically 20 to 30% too narrow, by our tests.", "With spin–orbit coupling a gap in r²SCAN+rVV10 is usually too narrow, so it needn't be nearer the real one than the gap without."], "caution": "Some of these results are doubtful; see the notes after them.", "structure": {"cell": {"a": 5.941, "c": 11.883}, "sites": [["Al", "8d", 0.2047, 0.25, 0.125], ["Si", "4a", 0, 0, 0], ["Te", "4b", 0, 0, 0.5]], "relaxed_in": "r²SCAN+rVV10", "starting_structure": "a calculated one from the Alexandria database", "slab": {"atoms": 32, "thickness_A": 21.3, "surface_cell": {"a": 5.94, "b": 7.28, "gamma": 114.1}}}, "values": {"mean_surface_energy_J_per_m2": null, "ionisation_energy_eV": null, "electron_affinity_eV": null}, "ground_state": {"method": "r²SCAN+rVV10", "program": "dft", "energy_above_hull_meV_per_atom": 41, "magnetic_order": "none"}, "notes_on_the_results": {"notes": ["As cut, the slab has an electric field inside, from a polar cut or from charge that passes between its sides, and it wasn't relaxed. Another termination of this face needn't have one. Such a field tilts a slab's levels, and makes its energy depend on its thickness. So its figures are unreliable, and none is given as a value."], "on_the_method": {"known_error": "None applies, since it gives no value."}}, "run_times": {"this_property": ["The learned potential PET-OMat, first guess at the structure, which DFT may not use (8 atoms): 8 s on 4 vCPUs (AMD EPYC).", "The learned potential PET-OMat, screening and relaxations of candidate slabs, 3 runs (at most 128 atoms): from 46 s (1 face) to 5.5 min (13 faces) on 16 vCPUs, summing to 7.1 min.", "r²SCAN+rVV10 relaxation in a fixed cell, 2 runs (cell with vacuum): 11 s (24 atoms, 9 k-points, 4 steps) and 45 s (48 atoms, 6 k-points, 7 steps) on 16 vCPUs.", "r²SCAN+rVV10 relaxation in a fixed cell (40 atoms, 9 k-points, cell with vacuum, 6 steps): 94 s on 4 vCPUs (Intel Xeon 6975P-C).", "r²SCAN+rVV10 single point, 7 runs: from 6 s (8 atoms, 54 k-points) to 94 s (48 atoms, 15 k-points, cell with vacuum) on 4 vCPUs, summing to 4.2 min.", "r²SCAN+rVV10 single point, 3 runs: from 11 s (32 atoms, 12 k-points, cell with vacuum) to 59 s (32 atoms, 80 k-points, cell with vacuum) on 16 vCPUs (AMD EPYC), summing to 93 s.", "r²SCAN+rVV10 single point with band energies, 3 runs (cell with vacuum): from 49 s (40 atoms, 9 k-points, bands at 20 k-points) to 84 s (64 atoms, 15 k-points, bands at 18 k-points) on 16 vCPUs (AMD EPYC), summing to 3.0 min.", "r²SCAN+rVV10 single point with band energies (8 atoms, 75 k-points, bands at 1 k-point): 8 s on 4 vCPUs (AMD EPYC).", "HSE06 single point with band energies (8 atoms, 75 k-points, bands at 3 k-points): 14 s on 16 vCPUs (AMD EPYC).", "r²SCAN+rVV10 single point, 3 runs: from 11 s (24 atoms, 9 k-points, cell with vacuum) to 19 s (16 atoms, 45 k-points) on 4 vCPUs (AMD EPYC), summing to 47 s.", "r²SCAN+rVV10 single point, 7 runs: from 15 s (48 atoms, 6 k-points, cell with vacuum) to 95 s (64 atoms, 49 k-points, cell with vacuum) on 16 vCPUs (AMD EPYC), summing to 4.0 min.", "HSE06 single point, 3 runs (cell with vacuum): from 20 s (24 atoms, 4 k-points) to 2.1 min (48 atoms, 6 k-points) on 16 vCPUs, summing to 2.9 min.", "r²SCAN+rVV10 relaxation in a fixed cell, 3 runs (cell with vacuum): from 15 s (24 atoms, 9 k-points, 6 steps) to 70 s (64 atoms, 8 k-points, 9 steps) on 16 vCPUs (AMD EPYC), summing to 2.0 min.", "r²SCAN+rVV10 single point with band energies (8 atoms, 32 k-points, bands at 1 k-point): 6 s on 4 vCPUs (Intel Xeon).", "Together these used 6.3 vCPU-hours.", "These runs were for 5 cuts of its faces together."]}}